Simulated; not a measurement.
{"formula": "C7H5KOS", "space_group": "C2/c", "property": "band gap under pressure", "method": {"name": "r²SCAN+rVV10, from cells of slightly less and more volume with the shape and atoms relaxed, at 0 K", "program": "dft", "known_error": "In our tests of r²SCAN on nine mostly stiff crystals without moments, the gap's dE/d ln V was on average 1.0 eV from the measured one and its dE/dP 7 meV per GPa, though a soft crystal's error per GPa can be many times that."}, "notes": ["Its molecules, chains or layers are only weakly bound to one another, so the modulus, and any slope per GPa, is rough.", "The remaining notes are on the crystal's structure and ground state.", "The gap in r²SCAN+rVV10 is typically 20 to 30% too narrow, by our tests."], "caution": "Some of these results are doubtful; see the notes after them.", "values": {"gap_slope_with_pressure_meV_per_GPa": -20.8, "gap_slope_with_log_volume_eV": 0.31, "least_direct_gap_slope_with_log_volume_eV": 0.48, "hydrostatic_bulk_modulus_GPa": 14.8}, "structure": {"cell": {"a": 30.821, "b": 4.013, "c": 11.699, "beta": 98.32}, "sites": [["K", "8f", 0.0409, 0.1399, 0.1361], ["H", "8f", 0.1144, 0.4316, 0.7409], ["H", "8f", 0.1514, 0.0906, 0.5675], ["H", "8f", 0.1844, 0.4027, 0.1803], ["H", "8f", 0.2228, 0.0669, 1.0094], ["H", "8f", 0.2395, 0.087, 0.3149], ["C", "8f", 0.0861, 0.4291, 0.4501], ["C", "8f", 0.1281, 0.3371, 0.4079], ["C", "8f", 0.1377, 0.4236, 0.2989], ["C", "8f", 0.1592, 0.1586, 0.4831], ["C", "8f", 0.1775, 0.3322, 0.2654], ["C", "8f", 0.199, 0.0702, 0.45], ["C", "8f", 0.2083, 0.1563, 0.3409], ["O", "8f", 0.0819, 0.3536, 0.551], ["S", "8f", 0.0451, 0.3681, 0.8594]], "relaxed_in": "r²SCAN+rVV10", "starting_structure": "a measured one from the Crystallography Open Database"}, "ground_state": {"method": "r²SCAN+rVV10", "program": "dft", "energy_above_hull_meV_per_atom": 159, "band_gap_eV": 2.62, "magnetic_order": "none"}, "notes_on_the_results": {"notes": ["With 2% less and more volume (steps of 0.02 in ln V), and the shape and atoms relaxed, the pressure changes by +0.32 and −0.27 GPa, which is a bulk modulus of 14.8 GPa. Each 1% of volume changes a by 0.27%, b by 0.42% and c by 0.29%, and the angles too.", "The r²SCAN+rVV10 gap changes by −6 meV when squeezed and by +6 meV when stretched, so dE/d ln V is 0.31 eV and dE/dP is −20.8 meV per GPa.", "The least direct gap changes by −10 meV when squeezed and by +9 meV when stretched, so its dE/d ln V is 0.48 eV and its dE/dP is −32.4 meV per GPa.", "A slope of under 1 eV in the volume is within the method's error, so even its sign is unsure.", "The remaining notes are on the crystal's structure and ground state.", "Its volume ends 5% smaller than in the measured structure from which it began. The calculation leaves out thermal and zero-point expansion."]}, "run_times": {"this_property": ["r²SCAN+rVV10 relaxation in a fixed cell, 9 runs (60 atoms, 60 k-points): from 21 s (2 steps) to 65 s (6 steps) on 16 vCPUs (AMD EPYC), summing to 6.2 min.", "r²SCAN+rVV10 single point with band energies, 3 runs (60 atoms, 20 k-points, bands at 27 k-points): 14 to 15 s each on 16 vCPUs (AMD EPYC), summing to 44 s.", "Together these used 1.9 vCPU-hours."]}}